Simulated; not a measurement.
{"formula": "MgCo6Ge6", "space_group": "P6/mmm", "property": "orbital make-up of the electronic states", "method": {"name": "r²SCAN, with Löwdin's projections of the states", "program": "our DFT code", "known_error": "In our tests on 61 crystals, our DFT code and VASP agreed within 0.05 eV on a centre and 1 point on a share nine times in ten, but another choice of orbitals often changes a share by 10 to 60% of itself, and typically moves a centre by 0.1 eV, or by 0.3 for an early metal's d and 0.7 for a metal's p."}, "notes": ["Our DFT code projects the states on free atoms' orbitals, made orthogonal by Löwdin's method, and our own script averages over energy, so counts and shares are approximate.", "A shell's centre is the mean energy of the middle 80% of its filled states, over all its element's atoms, and its marks are the means around their 10% and 90% points. Its count includes its share of the bonds, so a formally empty shell has one too.", "Energies are from the Fermi level, and states are counted down to −12 eV, or −17 for Ge 4s and Ge 4p. A shell may have gaps between its marks, so its centre is a mean and needn't be a level. Weight in a distant band can pull a mark far out, and the centre too.", "Densities of states are of both spins, and are converged to about 5%, except beside narrow peaks and in dips. Those at the Fermi level are averaged over about 0.1 eV, so beside a steep edge they take in its tail.", "The rest of the states lies in shells that aren't named, such as most elements' outer s, or in no orbital, as between the atoms. Most metals' empty p shells aren't projected on, so their neighbours' counts and shares take in part of that weight.", "The remaining notes are on the crystal's structure and ground state.", "r²SCAN puts the magnetic metals Cr, Fe and Co too low in energy beside many of their compounds, so one that has been made can seem unstable, most of all where that element is among its competing phases."], "values": {"filled_shells": {"Co 3d": {"electrons_per_atom": 8.0, "centre_eV": -1.79, "lower_mark_eV": -4.0, "upper_mark_eV": -0.5}, "Ge 4s": {"electrons_per_atom": 1.5, "centre_eV": -9.29, "lower_mark_eV": -12.1, "upper_mark_eV": -4.4}, "Ge 4p": {"electrons_per_atom": 3.0, "centre_eV": -4.25, "lower_mark_eV": -8.6, "upper_mark_eV": -1.6}}, "states_at_the_fermi_level_per_eV_per_atom": 0.33, "mean_states_per_eV_per_atom_in_ranges_from_the_fermi_level": {"−1.5 to 0 eV": 1.19, "−0.3 to 0 eV": 0.47, "0 to 0.3 eV": 0.29, "0 to 1.5 eV": 0.43}, "shares_at_the_fermi_level_percent": {"Co 3d": 72, "Ge 4p": 22, "Ge 4s": 3, "the rest": 4}, "states_at_the_fermi_level_per_eV_per_atom_of_its_element": {"Co 3d": 0.51, "Ge 4s": 0.019, "Ge 4p": 0.15}}, "structure": {"cell": {"a": 5.017, "c": 7.622}, "sites": [["Mg", "1a", 0, 0, 0], ["Co", "6i", 0.5, 0, 0.2502], ["Ge", "2c", "1/3", "2/3", 0], ["Ge", "2d", "1/3", "2/3", 0.5], ["Ge", "2e", 0, 0, 0.3373]], "relaxed_in": "r²SCAN", "starting_structure": "a measured one from the Crystallography Open Database"}, "ground_state": {"method": "r²SCAN", "program": "our DFT code", "energy_above_hull_meV_per_atom": 50, "magnetic_order": "none"}, "notes_on_the_results": {"notes": ["Within 1.5 eV of the Fermi level the density of states, per eV and atom and averaged over about 0.1 eV, is highest (2.28) at −0.75 eV. It stays above half of that from −0.97 to −0.33 eV. Within 1.5 eV of the Fermi level it is lowest (0.22) at +0.40 eV."]}, "run_times": {"this_property": ["Our DFT code, r²SCAN single point with density of states (13 atoms, 320 k-points, 2,025-point k-mesh for the density of states): 20 s on 16 vCPUs (AMD EPYC)."]}}